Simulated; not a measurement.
{"formula": "NaTlCu2F8", "space_group": "I422", "property": "altermagnetism and spin splitting", "method": {"name": "r²SCAN+U (U = 3 eV on Cu)", "program": "dft", "known_error": "Its classing of a given order agreed with a second analysis for all 137 antiferromagnets in our tests, so it is as sure as the calculated order and structure."}, "notes": ["The values leave out spin–orbit coupling.", "The remaining notes are on the crystal's structure and ground state.", "In our tests on five chlorides and bromides, the gap in r²SCAN with a U was up to 1.5 eV too narrow. We have tested no fluoride, whose gap may be several eV too narrow.", "r²SCAN+U can choose the wrong magnetic order, or give one to a crystal that really has none.", "Where Cu is beyond divalent, the gap and the moments can be false: r²SCAN with a U gave both to LaCuO₃, whose films are paramagnetic metals (Wang et al., arXiv:2504.07369, 2025)."], "structure": {"cell": {"a": 5.324, "c": 10.22}, "sites": [["Na", "2a", 0, 0, 0], ["Tl", "2b", 0, 0, 0.5], ["Cu", "4d", 0, 0.5, 0.25], ["F", "16k", 0.1752, 0.3093, 0.6222]], "relaxed_in": "r²SCAN+U (U = 3 eV on Cu)", "starting_structure": "a calculated one, made by putting other elements into a structure from the Materials Project or the Crystallography Open Database and relaxing it with the learned potential PET-OMat"}, "values": {"is_altermagnet": false, "largest_spin_moment_within_a_sphere_μB": 0.79, "best_other_order_less_best_altermagnet_meV_per_magnetic_atom": -1.5}, "ground_state": {"method": "r²SCAN+U", "program": "dft", "energy_above_hull_meV_per_atom": 0, "magnetic_order": "antiferromagnetic"}, "notes_on_the_results": {"notes": ["In the calculated order, spins are parallel out to 3.76 Å, and opposed in all of the Cu–Cu pairs at 5.11 Å and in none at 5.32 Å. The real crystal's pattern can be another.", "It isn't an altermagnet, since a translation takes one spin's atoms to the other's, which makes the two spins' bands the same at every k-point. Of the orders that were searched, the best altermagnet lies 1.5 meV per Cu higher. That compares the best order of each sort on the structure and k-points of the search's rougher runs, and so leaves out what each gains by relaxing."]}}